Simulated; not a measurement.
{"formula": "Sb16Se21S3", "space_group": "P-1", "property": "pair of antisites", "of": {"defect": "S and Se on each other's sites", "charge": 0}, "method": {"name": "r²SCAN+rVV10 supercell, relaxed in a fixed cell", "program": "dft", "known_error": "It wasn't checked against measurement; in seven tests a larger cell changed it by up to 0.34 eV, and may change it by more where the two atoms aren't neighbours or leave their sites."}, "notes": ["Two nearby atoms of unlike elements, from among S and Se, were exchanged in a supercell of 80 atoms that repeats every 14.0 Å, and all atoms were relaxed in the fixed cell.", "Only the neutral defect was calculated, though in a crystal with a gap a charged one may cost less.", "An element's sites are numbered in the order in which the structure lists them.", "The values leave out spin–orbit coupling.", "The remaining notes are on the crystal's structure and ground state.", "Without spin–orbit coupling, a narrow gap in r²SCAN+rVV10 of a compound of Sb, Te, Hg or Tl can be too wide as well as too narrow."], "structure": {"cell": {"a": 14.046, "b": 14.048, "c": 14.379, "alpha": 108.29, "beta": 108.12, "gamma": 111.15}, "sites": [["Sb", "2i", 0.0374, 0.3669, 0.0291], ["Sb", "2i", 0.1047, 0.6399, 0.361], ["Sb", "2i", 0.1174, 0.1548, 0.1432], ["Sb", "2i", 0.1166, 0.2883, 0.5305], ["Sb", "2i", 0.1318, 0.0984, 0.8561], ["Sb", "2i", 0.1358, 0.9582, 0.4696], ["Sb", "2i", 0.155, 0.6147, 0.6472], ["Sb", "2i", 0.2123, 0.8844, 0.9696], ["Sb", "2i", 0.2896, 0.6173, 0.032], ["Sb", "2i", 0.3429, 0.8817, 0.358], ["Sb", "2i", 0.3628, 0.3984, 0.1414], ["Sb", "2i", 0.3682, 0.5397, 0.5307], ["Sb", "2i", 0.3833, 0.2131, 0.4689], ["Sb", "2i", 0.3842, 0.3445, 0.8531], ["Sb", "2i", 0.4035, 0.8698, 0.6456], ["Sb", "2i", 0.4604, 0.133, 0.97], ["Se", "2i", 0.0305, 0.9, 0.054], ["Se", "2i", 0.053, 0.8621, 0.7908], ["Se", "2i", 0.0972, 0.1549, 0.6286], ["Se", "2i", 0.0987, 0.6536, 0.8735], ["Se", "2i", 0.1016, 0.4743, 0.447], ["Se", "2i", 0.1381, 0.4453, 0.7101], ["Se", "2i", 0.148, 0.7811, 0.5556], ["Se", "2i", 0.1538, 0.0962, 0.3726], ["Se", "2i", 0.1534, 0.6006, 0.1298], ["Se", "2i", 0.1952, 0.3899, 0.2097], ["Se", "2i", 0.2206, 0.3514, 0.9453], ["Se", "2i", 0.3025, 0.1098, 0.7896], ["Se", "2i", 0.3459, 0.8998, 0.871], ["Se", "2i", 0.3509, 0.4056, 0.6268], ["Se", "2i", 0.3623, 0.0532, 0.2909], ["Se", "2i", 0.3904, 0.6977, 0.7104], ["Se", "2i", 0.3989, 0.3458, 0.369], ["Se", "2i", 0.4028, 0.0328, 0.5559], ["Se", "2i", 0.4059, 0.8506, 0.1272], ["Se", "2i", 0.4451, 0.638, 0.2116], ["Se", "2i", 0.4721, 0.6016, 0.9486], ["S", "2i", 0.1203, 0.8086, 0.3025], ["S", "2i", 0.2683, 0.1525, 0.0448], ["S", "2i", 0.3462, 0.7323, 0.4548]], "relaxed_in": "r²SCAN+rVV10", "starting_structure": "an ordered model of a disordered alloy, made by putting other elements into a structure from the Materials Project or the Crystallography Open Database and relaxing it with the learned potential PET-OMat"}, "values": {"energy_to_exchange_two_nearby_atoms_eV": -0.02}, "ground_state": {"method": "r²SCAN+rVV10", "program": "dft", "energy_above_hull_meV_per_atom": 2, "magnetic_order": "none"}, "notes_on_the_results": {"notes": ["The cheapest pair is S1–Se1 (4.15 Å), whose exchange takes −0.02 eV. Since that is below zero, the crystal is lower with some atoms exchanged than in this order.", "The mean distance to the atoms that were nearest to each site goes from 2.64 to 2.75 Å with Se on S1's site (3 Sb) and from 2.60 to 2.46 Å with S on Se1's site (1 Sb).", "The crystal's gap in r²SCAN+rVV10 is 1.16 eV, and the swap leaves no level deep in it, and no free electrons or holes.", "A learned potential (PET-OMat) gave DFT its first guesses, and found no other low minimum by pushing the atoms around this pair, leaving aside any in which it goes back. Also relaxed: S1–Se18 (3.70 Å), 0.01 eV higher; S1–Se11 (4.16 Å), 0.01 eV higher; S2–Se18 (7.68 Å), 0.01 eV higher; another S2–Se18 (7.68 Å), 0.01 eV higher; S2–Se18 (7.92 Å), 0.01 eV higher; S1–Se7 (3.69 Å), 0.01 eV higher; S3–Se1 (7.70 Å), 0.01 eV higher; another S3–Se1 (7.70 Å), 0.01 eV higher; S2–Se7 (6.54 Å), 0.01 eV higher; S2–Se1 (3.97 Å), 0.01 eV higher; S1–Se21 (7.75 Å), 0.01 eV higher; S3–Se1 (7.65 Å), 0.01 eV higher; and 75 more. The relaxation kept any symmetry that the pair has, which may be all that stops its atoms from going back."]}, "run_times": {"this_property": ["The learned potential PET-OMat, relaxations of a supercell with an antisite pair (80 atoms, 88 defect positions): 2.5 min on 16 vCPUs (AMD EPYC).", "r²SCAN+rVV10 relaxation in a fixed cell, 84 runs (80 atoms, 8 k-points): from 94 s (4 steps) to 4.6 min (6 steps) on 16 vCPUs, summing to 2.9 h.", "r²SCAN+rVV10 single point, 250 runs (80 atoms, 8 k-points): from 58 s to 7.9 min (spin-polarised) on 16 vCPUs, summing to 9.0 h.", "Together these used 191 vCPU-hours.", "Its runs, timed or not, include those on the perfect crystal."]}}